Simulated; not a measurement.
{"material": "amorphous SiO₂/largely crystalline HfO₂ with an oxide layer of 75% W and 25% Sr", "family": "dipole layers between amorphous silica and largely crystalline hafnia", "design": {"dopant": "W", "codopant": "Sr", "share": 25}, "added_cations_1e14_per_cm2": {"Sr": 1.81, "W": 5.44}, "method": "Learned potentials made this structure. NEP89 quenched the two films, and PET-MAD relaxed them, and then, with every mass set to 25 u, melted the middle of the stack at 5000 K, held it at 3200 K for 4.5 ps, cooled it to 1400 K in 9 ps and then to 100 K, and relaxed it. r²SCAN at 500 eV (PAW, Γ point, dipole correction) then relaxed it for up to 12 steps, towards 0.12 eV/Å. Atoms tagged 0 stayed where the potentials put them, and those tagged 2 moved as one body. The undoped stacks' and crystalline oxides' values were calculated beforehand in the DFT code, with the same PAW files. A threshold shift is the vacuum step of a blank, which is the same stack with a layer of HfO₂, less this stack's.", "check_against_measurements": "This method missed its check: for six elements, differences between mean shifts were 0.32 V off, where 0.25 was allowed and predicting no change gives 0.44. That supports a large change's direction, and not its size. The other quantities are unchecked. Measured with Sr alone, in other stacks: the most negative of five caps of unknown dose (Kirsch et al., Applied Physics Letters, 2008), whose shifts were 0.25 to 0.6 V in size (Sivasubramani et al., VLSI Symposium 2007). No measured shift was compared for W.", "limits": "There is no silicon channel, gate metal or fixed charge, and the layer was put at the interface by hand. The potentials have no explicit long-range electrostatics. PET-MAD's energies favour large dipoles more than r²SCAN's do, so it probably exaggerates differences between layers. The slab's free faces can set its gap. The melt's height is fixed by an assumed volume for each oxide, which the added thickness mostly repeats.", "note": "This is one small glass. Its step scatters from glass to glass by 0.6 to 1.2 V, depending on the layer, so only the mean of many is a prediction. A state's shares are as the DFT code divides it among the atoms, and another division would give other shares.", "zero_of_the_shifts": "The blank only adds HfO₂ to HfO₂, which should shift nothing, yet its vacuum step lies 0.26 ± 0.05 V from that of the stack with no layer, for an unknown cause. So the zero of these shifts is unsure by about that much, and those from the blank were mostly more negative than the measured ones.", "threshold_shift_of_all_cells_V": {"mean": -0.501, "standard_error": 0.077, "cells": 128, "mean_from_the_stack_with_no_layer": -0.236}, "r2SCAN": {"vacuum_step_hafnia_less_silica_eV": -0.943, "slab_gap_eV": 3.12, "highest_filled_state_shares": {"Si": 0.0, "O": 0.94, "Hf": 0.05, "W": 0.0, "Sr": 0.0}, "lowest_empty_state_shares": {"Si": 0.0, "O": 0.37, "Hf": 0.07, "W": 0.55, "Sr": 0.0}, "threshold_shift_V": -0.969, "largest_force_left_eV_per_angstrom": 0.067, "dopants": {"Sr": {"effective_coordination_number": 6.31, "oxygen_bond_angstrom": 2.569, "share_of_its_oxygens_on_Si": 0.54, "share_of_its_oxygens_on_Hf": 0.23}, "W": {"effective_coordination_number": 4.81, "oxygen_bond_angstrom": 1.856, "share_of_its_oxygens_on_Si": 0.14, "share_of_its_oxygens_on_Hf": 0.64}}, "Si_O_Si_bridges": 44, "oxygens_on_one_Si": 8, "O_O_bonds": 0}, "structure_from_the_learned_potentials": {"cell_angstrom": [10.5, 10.5, 30.0], "elements": "Si Si O O O O Si Si O Si Si Si O O Si O O O O O Si Si Si O Si Si O O Si Si O Si O O O O O Si Si O O O O O O O O O O O Si O Si O O O Si O O O Si O O O O O O O O Si Si O O O O O O O O Hf Hf O Hf Hf O O Hf O O Hf Hf O O O Hf O O O O O O O Hf O O Hf Hf Hf Hf O O Hf Hf O O O Hf Hf O O O O O O Hf O O Hf Hf O O O O Hf O O Hf O O O Hf O Hf O W O O O O O W O O O O O O O O O O O O W W O O O W Sr W Sr", "tags": "0101000101110111110101010110000011101111000110111011010110100001100110101222221122222221122112121212111111122221122122211121221212122111112211111111111111111111111111111111", "positions_angstrom": [[0.085, 1.847, 6.164], [1.165, 8.339, 9.286], [5.733, 1.923, 8.826], [1.27, 2.66, 11.127], [9.48, 2.924, 5.533], [9.494, 8.159, 6.104], [8.336, 3.964, 6.16], [2.146, 10.223, 11.839], [6.788, 7.422, 5.874], [2.884, 2.591, 11.118], [6.864, 2.279, 9.886], [0.79, 5.242, 13.744], [6.843, 3.628, 5.585], [3.698, 6.634, 11.325], [5.06, 7.344, 10.865], [9.883, 5.897, 17.666], [5.769, 8.362, 11.895], [9.103, 0.436, 14.771], [8.656, 5.58, 6.055], [7.764, 9.869, 12.759], [0.212, 9.227, 6.455], [0.446, 4.053, 10.98], [4.4, 2.756, 8.432], [10.435, 4.486, 12.486], [8.275, 7.118, 6.536], [8.779, 7.266, 9.673], [1.686, 9.334, 10.514], [4.267, 8.167, 5.093], [3.259, 9.254, 5.843], [3.869, 7.798, 8.211], [1.657, 8.867, 5.732], [5.261, 3.991, 5.846], [7.0, 4.322, 12.314], [8.532, 5.864, 10.475], [0.401, 9.072, 15.301], [4.216, 2.88, 5.221], [1.051, 0.288, 12.949], [6.528, 2.806, 12.754], [7.391, 8.484, 12.043], [3.559, 3.106, 9.739], [1.594, 2.156, 5.615], [10.28, 0.24, 5.968], [2.362, 7.375, 8.639], [4.777, 8.123, 9.493], [3.124, 1.003, 11.392], [8.092, 7.309, 8.156], [8.323, 1.693, 9.431], [3.37, 3.908, 12.055], [6.965, 3.883, 9.813], [3.715, 9.208, 7.413], [7.182, 5.056, 10.86], [8.073, 8.431, 10.568], [5.203, 6.975, 5.772], [6.023, 6.109, 10.589], [8.313, 3.641, 7.74], [7.8, 2.003, 13.417], [7.714, 0.44, 13.956], [0.012, 2.103, 7.766], [10.396, 7.43, 9.741], [4.516, 6.73, 7.212], [3.172, 1.799, 5.892], [5.078, 5.465, 5.146], [3.427, 1.845, 7.503], [1.568, 5.193, 10.611], [9.926, 3.734, 9.787], [3.462, 0.288, 5.336], [4.916, 3.97, 7.458], [5.278, 2.731, 13.775], [6.31, 1.938, 11.374], [9.313, 2.744, 8.634], [2.751, 5.419, 11.702], [0.502, 9.185, 8.073], [6.362, 3.198, 16.01], [4.361, 4.239, 23.095], [1.884, 2.483, 24.852], [4.693, 5.988, 24.906], [9.943, 2.481, 24.907], [1.884, 5.986, 24.853], [10.237, 0.945, 17.84], [9.749, 5.714, 19.581], [3.25, 9.485, 23.379], [7.133, 9.487, 24.851], [5.838, 7.734, 24.481], [0.587, 4.231, 24.482], [4.361, 0.736, 23.095], [1.833, 7.736, 22.894], [0.586, 7.732, 24.481], [1.051, 6.186, 20.248], [7.276, 5.667, 16.768], [0.589, 0.732, 24.482], [8.501, 9.484, 23.379], [3.826, 2.882, 16.83], [8.341, 5.779, 21.249], [9.613, 0.733, 23.094], [2.05, 4.357, 20.752], [7.083, 7.732, 22.894], [5.505, 1.248, 17.624], [1.884, 9.484, 24.852], [4.334, 6.293, 16.698], [7.135, 5.987, 24.854], [7.26, 8.249, 18.816], [5.81, 3.935, 18.498], [6.708, 4.301, 20.708], [1.339, 4.133, 14.745], [4.884, 9.02, 17.119], [9.593, 9.602, 19.605], [10.361, 7.2, 16.285], [3.25, 5.988, 23.38], [5.836, 0.734, 24.482], [4.692, 9.485, 24.906], [7.131, 2.484, 24.851], [5.092, 1.589, 15.546], [6.412, 9.849, 18.078], [9.944, 5.982, 24.904], [1.833, 4.235, 22.896], [1.797, 7.102, 16.825], [8.5, 2.482, 23.38], [8.5, 5.983, 23.379], [4.69, 2.488, 24.907], [8.203, 9.565, 21.244], [2.657, 2.47, 21.323], [8.092, 10.213, 16.875], [9.611, 4.23, 23.095], [8.197, 2.522, 21.152], [3.25, 2.487, 23.379], [7.083, 0.734, 22.895], [0.233, 3.791, 19.887], [5.835, 4.236, 24.483], [9.36, 2.36, 19.31], [7.08, 4.236, 22.896], [0.017, 1.0, 20.341], [1.833, 0.737, 22.894], [9.611, 7.734, 23.092], [7.317, 7.576, 20.676], [8.139, 4.246, 19.22], [3.16, 9.537, 21.316], [6.783, 0.858, 20.848], [3.216, 5.952, 21.327], [4.362, 7.737, 23.093], [9.943, 9.482, 24.906], [1.97, 0.609, 20.752], [0.982, 9.214, 20.16], [2.34, 7.735, 20.69], [5.693, 10.035, 19.956], [9.859, 10.326, 16.461], [8.364, 4.753, 14.608], [8.803, 3.009, 17.248], [2.94, 8.895, 15.565], [10.449, 6.398, 14.447], [3.328, 0.883, 14.836], [7.625, 6.347, 14.578], [8.013, 0.709, 19.229], [3.159, 1.207, 19.112], [7.898, 7.193, 12.912], [6.382, 0.283, 14.84], [8.37, 7.628, 15.623], [2.87, 9.32, 13.0], [3.296, 3.924, 19.219], [3.324, 7.763, 18.939], [5.884, 6.188, 14.515], [5.548, 2.452, 20.379], [9.32, 7.643, 20.024], [5.966, 6.082, 20.504], [2.006, 10.128, 14.603], [7.247, 4.031, 17.322], [2.149, 5.928, 13.115], [0.921, 0.858, 15.623], [10.113, 8.858, 17.651], [3.505, 7.746, 17.124], [9.89, 2.786, 14.81], [4.266, 2.53, 18.562], [3.807, 4.695, 14.879]]}, "structure_after_r2SCAN": {"cell_angstrom": [10.5, 10.5, 30.0], "elements": "Si Si O O O O Si Si O Si Si Si O O Si O O O O O Si Si Si O Si Si O O Si Si O Si O O O O O Si Si O O O O O O O O O O O Si O Si O O O Si O O O Si O O O O O O O O Si Si O O O O O O O O Hf Hf O Hf Hf O O Hf O O Hf Hf O O O Hf O O O O O O O Hf O O Hf Hf Hf Hf O O Hf Hf O O O Hf Hf O O O O O O Hf O O Hf Hf O O O O Hf O O Hf O O O Hf O Hf O W O O O O O W O O O O O O O O O O O O W W O O O W Sr W Sr", "tags": "0101000101110111110101010110000011101111000110111011010110100001100110101222221122222221122112121212111111122221122122211121221212122111112211111111111111111111111111111111", "positions_angstrom": [[0.085, 1.847, 6.164], [1.162, 8.328, 9.279], [5.733, 1.923, 8.826], [1.295, 2.6, 11.068], [9.48, 2.924, 5.533], [9.494, 8.159, 6.104], [8.336, 3.964, 6.16], [2.162, 10.186, 11.826], [6.788, 7.422, 5.874], [2.909, 2.543, 11.117], [6.873, 2.257, 9.878], [0.778, 5.189, 13.687], [6.843, 3.628, 5.585], [3.724, 6.576, 11.315], [5.079, 7.303, 10.866], [10.029, 5.69, 17.605], [5.79, 8.303, 11.91], [9.169, 0.315, 14.723], [8.656, 5.58, 6.055], [7.834, 9.784, 12.711], [0.212, 9.227, 6.455], [0.483, 4.001, 10.94], [4.4, 2.756, 8.432], [10.46, 4.408, 12.436], [8.275, 7.118, 6.536], [8.791, 7.228, 9.659], [1.689, 9.315, 10.5], [4.267, 8.167, 5.093], [3.259, 9.254, 5.843], [3.869, 7.798, 8.211], [1.657, 8.867, 5.732], [5.261, 3.991, 5.846], [7.069, 4.262, 12.301], [8.557, 5.816, 10.44], [0.473, 8.921, 15.217], [4.216, 2.88, 5.221], [1.087, 0.244, 12.939], [6.595, 2.747, 12.745], [7.417, 8.392, 12.045], [3.584, 3.099, 9.752], [1.594, 2.156, 5.615], [10.28, 0.24, 5.968], [2.362, 7.375, 8.639], [4.782, 8.092, 9.499], [3.159, 0.96, 11.395], [8.092, 7.309, 8.156], [8.333, 1.68, 9.418], [3.359, 3.86, 12.071], [6.964, 3.859, 9.806], [3.715, 9.208, 7.413], [7.211, 5.021, 10.854], [8.072, 8.367, 10.56], [5.203, 6.975, 5.772], [6.048, 6.072, 10.596], [8.313, 3.641, 7.74], [7.853, 1.905, 13.384], [7.775, 0.338, 13.915], [0.012, 2.103, 7.766], [10.406, 7.402, 9.722], [4.516, 6.73, 7.212], [3.172, 1.799, 5.892], [5.078, 5.465, 5.146], [3.427, 1.845, 7.503], [1.6, 5.142, 10.572], [9.94, 3.721, 9.768], [3.462, 0.288, 5.336], [4.916, 3.97, 7.458], [5.339, 2.675, 13.758], [6.338, 1.898, 11.364], [9.313, 2.744, 8.634], [2.76, 5.377, 11.684], [0.502, 9.185, 8.073], [6.568, 2.916, 15.95], [4.422, 3.964, 23.025], [1.945, 2.208, 24.783], [4.754, 5.713, 24.837], [10.004, 2.206, 24.837], [1.945, 5.711, 24.784], [10.333, 0.698, 17.796], [9.858, 5.437, 19.513], [3.311, 9.21, 23.31], [7.194, 9.212, 24.781], [5.899, 7.459, 24.411], [0.648, 3.956, 24.412], [4.422, 0.461, 23.026], [1.894, 7.461, 22.824], [0.647, 7.457, 24.411], [1.152, 5.9, 20.174], [7.373, 5.448, 16.725], [0.65, 0.457, 24.413], [8.562, 9.209, 23.31], [3.953, 2.727, 16.786], [8.427, 5.49, 21.188], [9.674, 0.458, 23.025], [2.142, 4.087, 20.692], [7.144, 7.457, 22.824], [5.556, 0.988, 17.525], [1.945, 9.209, 24.783], [4.42, 6.034, 16.7], [7.196, 5.712, 24.784], [7.563, 8.185, 18.813], [5.971, 3.651, 18.424], [6.813, 4.044, 20.615], [1.343, 4.105, 14.706], [5.065, 8.665, 17.047], [9.624, 9.308, 19.51], [10.448, 7.014, 16.23], [3.31, 5.713, 23.31], [5.897, 0.46, 24.412], [4.753, 9.21, 24.837], [7.192, 2.209, 24.782], [5.155, 1.456, 15.481], [6.51, 9.636, 17.987], [10.005, 5.707, 24.835], [1.894, 3.96, 22.827], [1.929, 6.846, 16.524], [8.561, 2.207, 23.311], [8.561, 5.708, 23.31], [4.751, 2.213, 24.838], [8.271, 9.311, 21.19], [2.734, 2.191, 21.256], [8.186, 10.012, 16.798], [9.672, 3.956, 23.026], [8.255, 2.271, 21.087], [3.311, 2.212, 23.31], [7.144, 0.459, 22.826], [0.337, 3.52, 19.827], [5.896, 3.961, 24.413], [9.471, 2.093, 19.251], [7.141, 3.961, 22.827], [0.082, 0.72, 20.279], [1.894, 0.462, 22.825], [9.672, 7.459, 23.023], [7.45, 7.317, 20.619], [8.264, 3.989, 19.151], [3.222, 9.269, 21.242], [6.858, 0.59, 20.778], [3.297, 5.694, 21.258], [4.423, 7.462, 23.023], [10.004, 9.207, 24.836], [2.034, 0.337, 20.67], [1.031, 8.94, 20.092], [2.387, 7.477, 20.623], [5.754, 9.806, 19.851], [9.939, 10.139, 16.381], [8.449, 4.571, 14.575], [8.99, 2.808, 17.185], [3.033, 8.854, 15.609], [10.378, 6.329, 14.331], [3.377, 0.822, 14.735], [7.716, 6.178, 14.546], [8.074, 0.486, 19.156], [3.226, 0.99, 19.02], [7.931, 7.098, 12.894], [6.439, 0.143, 14.781], [8.422, 7.447, 15.631], [2.894, 9.237, 12.958], [3.427, 3.695, 19.181], [3.285, 7.554, 18.814], [5.975, 6.028, 14.49], [5.612, 2.186, 20.292], [9.45, 7.346, 20.018], [6.105, 5.844, 20.354], [2.096, 10.024, 14.573], [7.41, 3.796, 17.246], [2.128, 5.901, 13.074], [0.987, 0.719, 15.582], [10.208, 8.638, 17.564], [3.594, 7.51, 17.035], [10.007, 2.625, 14.72], [4.378, 2.299, 18.521], [3.801, 4.571, 14.842]]}, "run_times": ["melt and quench of 2 cells with the learned potential PET-MAD, 64 runs (172 atoms): 2,326 to 5,954 s each on 4 vCPUs (AMD EPYC, Intel Xeon).", "r²SCAN relaxation, 128 runs (172 atoms): 147 to 1,812 s each on 16 vCPUs (AMD EPYC, Intel Xeon).", "HSE06 single point, 4 runs (172 atoms): 486 to 867 s each on 16 vCPUs (AMD EPYC, Intel Xeon)."]}